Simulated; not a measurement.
{"formula": "Nd2Zr2O7", "space_group": "Fd-3m", "property": "relaxed structure and ground state", "method": {"name": "HSEsol", "program": "our DFT code", "in_general": "The crystal is relaxed with density functional theory in our DFT code, a plane-wave PAW code, using HSEsol, a hybrid of PBEsol with a quarter of exact exchange at short range, with spin. DFT starts from a learned potential's guess (PET-MAD or PET-OMat) where that lies near the starting structure, and from the starting structure too where the guess goes far. A few collinear magnetic orders are tried wherever a moment survives, and the relaxation keeps the starting symmetry unless such an order lowers it. All this is at 0 K, for perfectly ordered crystals, without zero-point energy, spin–orbit coupling, a Hubbard U or long-range dispersion forces. Here r²SCAN relaxes each crystal first and searches its magnetic orders. HSEsol then relaxes it again on a coarser k-mesh, and its energy is corrected to the usual mesh by the change that r²SCAN shows between the two. In HSE06, where we tested it, that leaves an error of about 2 meV per atom in an insulator, and up to 20 in a metal. Where both functionals give a crystal no moments and a gap of over 0.15 eV, and r²SCAN shows that the coarser mesh displaces its structure, that is corrected in the same way.", "caveats": ["Holding 4f in the core can leave false steps in formation energy against La and Lu, which keep it in the valence. We haven't measured them in HSEsol. A frozen 4f shell overstates the lanthanides' contraction. In our r²SCAN tests against measured cells, insulators' volumes were typically 2% too large with Pr or Nd and 1 to 2% too small with Dy to Tm, against 0.5% too large with Y, La or Lu.", "HSEsol keeps HSE06's screening length, which HSE06's authors chose partly by its agreement with 13 solids' measured band gaps, and this crystal may have been among them.", "Our PAW files hold the 4f electrons of Nd in the core, as those of a trivalent ion, so its 4f moments and levels are left out unless a method treats that shell by name."]}, "notes": ["Nd is calculated as trivalent, with its 4f electrons held in the core, so their moment and levels are left out. Its PAW file is pslibrary's, regenerated by Quantum ESPRESSO 7.5's atomic code with an added f projector that was set by agreement with VASP.", "Holding 4f in the core can leave false steps in formation energy against La and Lu, which keep it in the valence. We haven't measured them in HSEsol. A frozen 4f shell overstates the lanthanides' contraction. In our r²SCAN tests against measured cells, insulators' volumes were typically 2% too large with Pr or Nd and 1 to 2% too small with Dy to Tm, against 0.5% too large with Y, La or Lu."], "values": {"volume_Å3_per_atom": 13.56, "density_g_per_cm3": 6.49, "formation_energy_eV_per_atom": -3.679, "band_gap_eV": 5.09, "least_direct_gap_eV": 5.13, "magnetic_order_without_4f_moments": "none"}, "structure": {"origin_choice": 2, "cell": {"a": 10.607}, "sites": [["Nd", "16c", 0, 0, 0], ["Zr", "16d", 0.5, 0.5, 0.5], ["O", "8a", 0.125, 0.125, 0.125], ["O", "48f", 0.4153, 0.125, 0.125]], "relaxed_in": "HSEsol", "starting_structure": "a measured one from the Crystallography Open Database", "before_relaxation": {"space_group": "Fd-3m", "origin_choice": 2, "cell": {"a": 10.684}, "sites": [["Nd", "16c", 0, 0, 0], ["Zr", "16d", 0.5, 0.5, 0.5], ["O", "8a", 0.125, 0.125, 0.125], ["O", "48f", 0.4154, 0.125, 0.125]]}}, "measured": ["Measured at an unlisted temperature: a = 10.684 Å (Physica Status Solidi, Sectio B: Basic Research 101, 765, 1980; COD 1530978). The relaxed volume is 2.1% smaller. In the measured cell, the relaxed fractional coordinates put every atom within 0.01 Å of its measured place."], "notes_on_the_results": {"notes": ["Relaxed Nd₂Zr₂O₇: space group Fd-3m, 22 atoms in the primitive cell, 13.56 Å³ per atom, 6.49 g/cm³", "Neighbours: Nd has 8 O (2 at 2.30 and 6 at 2.57 Å). Zr has 6 O at 2.08 Å [ZrO₆ octahedron, angles 82 to 98°]. O1 has 4 Nd at 2.30 Å. O2 has 2 Zr at 2.08 Å (129° apart) and 2 Nd at 2.57 Å. The shortest Nd–Nd distance is 3.75 Å, Nd–Zr 3.75 Å and Zr–Zr 3.75 Å.", "Formation energy: −3.679 eV per atom, from double hcp Nd (space group P6_3/mmc), ω-Zr (space group P6/mmm; HSEsol puts this form 12 meV per atom lower than hcp Zr) and O₂ molecules.", "Magnetism: no moments. Nd's 4f moment is left out, since its 4f electrons are held in the core.", "r²SCAN had relaxed the crystal to 13.96 Å³ per atom.", "Band gap (HSEsol): 5.09 eV, indirect, from X to Γ. The least direct gap is 5.13 eV, at Γ. On this structure r²SCAN's gap is 4.15 eV, and direct."]}, "run_times": {"this_calculation": ["The learned potential PET-OMat, first guess at the structure, which DFT may not use (22 atoms): 9 s on 4 vCPUs (AMD EPYC).", "Our DFT code, r²SCAN single point, 4 runs (22 atoms): from 6 s to 25 s (both of those: 5×5×5 k-mesh) on 4 vCPUs, summing to 60 s.", "Our DFT code, r²SCAN relaxation (22 atoms, 3×3×3 k-mesh, 5 steps): 8 s on 4 vCPUs (Intel Xeon 6975P-C).", "Our DFT code, HSEsol relaxation (22 atoms, 2×2×2 k-mesh, 5 steps): 75 s on 16 vCPUs (Intel Xeon).", "Our DFT code, r²SCAN single point with band energies, 2 runs (22 atoms, 3×3×3 k-mesh): 12 s (bands at 5 k-points) and 17 s (bands at 20 k-points) on 4 vCPUs (AMD EPYC).", "Our DFT code, HSEsol single point (22 atoms, 16 k-points): 10 s on 16 vCPUs (AMD EPYC).", "Together these used 30 vCPU-minutes."]}}